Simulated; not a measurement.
{"formula": "BaFeF4", "space_group": "Cmc2_1", "property": "surface energy and band edges", "of": {"face": "(0 1 0)", "termination": "F, with F at 0.34 Å and Ba at 0.70 Å beneath it as cut"}, "method": {"name": "r²SCAN+U (U = 2.5 eV on Fe) on a slab, with HSE06 for the band edges that are marked so", "program": "dft", "known_error": "Magnets with a gap are untested, and on ten faces of other crystals ionisation energies were on average 0.8 eV too low in r²SCAN and 0.4 eV off in HSE06, and up to 1.7 and 1.1 too low. No slab in those tests had a U."}, "notes": ["The slab was started in the crystal's magnetic order, and no other was tried at the face.", "The band edges are the crystal's own, and leave out the face's states in the gap.", "The moments are sizes, for each element's outermost atoms, however deep those lie. Each is within a sphere whose radius is about 0.4 of its atom's shortest bond, so a change in that bond at the face changes the value by that alone.", "The cut breaks 16.3 Ba–F (2.63 to 2.93 Å) bonds per nm², for the two new faces together.", "In the slab's middle, the orbitals that have a U started from the crystal's own filling. Near its faces they went on from a thinner slab's, which had started from that too. The free atoms were slightly shaken. The outer ions' other fillings weren't searched, and one may lie lower.", "The slab is bare and stoichiometric. A learned potential (PET-OMat) chose its cut and starting positions, from which r²SCAN+U relaxed it, with its middle held. A reconstruction may have been missed.", "The remaining notes are on the crystal's structure and ground state.", "In our tests on five chlorides and bromides, the gap in r²SCAN with a U was up to 1.5 eV too narrow. We have tested no fluoride, whose gap may be several eV too narrow.", "r²SCAN+U can choose the wrong magnetic order, or give one to a crystal that really has none."], "caution": "Some of these results are doubtful; see the notes after them.", "values": {"surface_energy_J_per_m2": 0.38, "ionisation_energy_eV": 5.08, "electron_affinity_eV": 1.73, "ionisation_energy_hse06_eV": 5.35, "electron_affinity_hse06_eV": 1.35, "gap_at_face_eV": 3.17, "filled_surface_states_above_valence_top_eV": 0.18, "tensile_surface_stress_averaged_over_directions_N_per_m": 0.0, "outer_atoms_move_out_from_slab_middle_A": {"F": -0.06}, "moment_within_spheres_of_topmost_atoms_μB": {"Fe": 3.4}, "their_moment_within_spheres_in_the_crystal_μB": {"Fe": 3.42}}, "structure": {"cell": {"a": 4.292, "b": 14.912, "c": 5.719}, "sites": [["Ba", "4a", 0, 0.151, 0], ["Fe", "4a", 0, 0.4124, 0.0349], ["F", "4a", 0, 0.0829, 0.5388], ["F", "4a", 0, 0.3021, 0.2385], ["F", "4a", 0, 0.3248, 0.7626], ["F", "4a", 0, 0.4677, 0.3866]], "relaxed_in": "r²SCAN+U (U = 2.5 eV on Fe)", "starting_structure": "a measured one from the Crystallography Open Database", "slab": {"atoms": 72, "thickness_A": 22.4, "surface_cell": {"a": 5.72, "b": 8.58, "gamma": 90.0}}}, "ground_state": {"method": "r²SCAN+U", "program": "dft", "energy_above_hull_meV_per_atom": 0, "magnetic_order": "antiferromagnetic"}, "notes_on_the_results": {"notes": ["In HSE06 the crystal and the slab may have their open shells in different states, so its band edges are less sure."]}, "run_times": {"this_property": ["The learned potential PET-OMat, first guess at the structure, which DFT may not use (24 atoms): 10 s on 4 vCPUs (AMD EPYC).", "The learned potential PET-OMat, screening and relaxations of candidate slabs, 6 runs: from 10 s (at most 96 atoms) to 5.4 min (at most 96 atoms, 11 faces) on 16 vCPUs, summing to 13 min.", "r²SCAN+U relaxation in a fixed cell, 9 runs (spin-polarised): from 42 s (24 atoms, 36 k-points, 5 steps) to 10 min (120 atoms, 3 k-points, cell with vacuum, 9 steps) on 16 vCPUs (AMD EPYC), summing to 35 min.", "r²SCAN+U relaxation in a fixed cell (192 atoms, 3 k-points, spin-polarised, cell with vacuum, 6 steps): 7.4 min on 32 vCPUs (AMD EPYC).", "r²SCAN+U single point, 16 runs (spin-polarised): from 19 s (24 atoms, 36 k-points) to 11 min (120 atoms, 9 k-points, cell with vacuum) on 16 vCPUs (AMD EPYC), summing to 38 min.", "r²SCAN+U single point (120 atoms, 42 k-points, spin-polarised, cell with vacuum): 30 min on 32 vCPUs (Intel Xeon).", "r²SCAN+U single point with band energies, 3 runs (spin-polarised, cell with vacuum): from 4.5 min (72 atoms, 12 k-points, bands at 29 k-points) to 21 min (192 atoms, 4 k-points, bands at 14 k-points) on 16 vCPUs (AMD EPYC), summing to 31 min.", "r²SCAN+U single point with band energies, 2 runs (24 atoms, bands at 1 k-point, spin-polarised): 36 s (18 k-points) and 49 s (24 k-points) on 4 vCPUs (AMD EPYC).", "HSE06 single point with band energies (24 atoms, 18 k-points, bands at 1 k-point, spin-polarised): 2.8 min on 16 vCPUs (AMD EPYC).", "HSE06 single point, 2 runs (48 atoms, 6 k-points, spin-polarised, cell with vacuum): 68 to 93 min each on 16 vCPUs (AMD EPYC).", "r²SCAN+U relaxation in a fixed cell, with its SCF unconverged, 2 runs (192 atoms, 3 k-points, spin-polarised, cell with vacuum): 98 min to 2.1 h each on 32 vCPUs (AMD EPYC).", "r²SCAN+U relaxation in a fixed cell, out of memory (192 atoms, 3 k-points, spin-polarised, cell with vacuum): 25 s on 32 vCPUs (AMD EPYC).", "HSE06 single point, with its SCF unconverged, 2 runs (120 atoms, 3 k-points, spin-polarised, cell with vacuum): 62 min to 2.4 h each on 32 vCPUs (Intel Xeon).", "Together these used 323 vCPU-hours.", "These runs were for 5 cuts of its faces together."]}}